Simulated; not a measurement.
{"formula": "CuB2C8N8", "space_group": "C2/m", "property": "orbital make-up of the electronic states", "method": {"name": "r²SCAN+rVV10, with Löwdin's projections of the states", "program": "our DFT code", "known_error": "In our tests on 61 crystals, our DFT code and VASP agreed within 0.05 eV on a centre and 1 point on a share nine times in ten, but another choice of orbitals often changes a share by 10 to 60% of itself, and typically moves a centre by 0.1 eV, or by 0.3 for an early metal's d and 0.7 for a metal's p."}, "notes": ["Our DFT code projects the states on free atoms' orbitals, made orthogonal by Löwdin's method, and our own script averages over energy, so counts and shares are approximate.", "A shell's centre is the mean energy of the middle 80% of its filled states, over all its element's atoms, and its marks are the means around their 10% and 90% points. Its count includes its share of the bonds, so a formally empty shell has one too.", "What a shell has below the lowest energy that is counted, as in the 2s bands of N, O and F, is left out, so its count can be short.", "Energies are from the valence-band top, and states are counted down to −12 eV. A shell may have gaps between its marks, so its centre is a mean and needn't be a level. Weight in a distant band can pull a mark far out, and the centre too.", "The shares of the highest filled and the lowest empty state are means over any states that are degenerate with them. Those within 0.3 eV can differ, since a flatter band nearby can outweigh that state.", "The rest of the states lies in shells that aren't named, such as most elements' outer s, or in no orbital, as between the atoms. Most metals' empty p shells aren't projected on, so their neighbours' counts and shares take in part of that weight.", "The remaining notes are on the crystal's structure and ground state.", "Without a U, the gap in r²SCAN+rVV10 of a compound with moments on an open d shell can be several times too narrow.", "r²SCAN+rVV10 can choose the wrong magnetic order, or give one to a crystal that really has none."], "caution": "The crystal's structure or ground state is in some doubt; see the notes after the results.", "values": {"filled_shells": {"Cu 3d": {"electrons_per_atom": 9.2, "centre_eV": -2.29, "lower_mark_eV": -5.2, "upper_mark_eV": -0.5}, "B 2p": {"electrons_per_atom": 2.3, "centre_eV": -6.55, "lower_mark_eV": -7.5, "upper_mark_eV": -3.7}, "C 2p": {"electrons_per_atom": 2.5, "centre_eV": -3.9, "lower_mark_eV": -9.4, "upper_mark_eV": -2.0}, "N 2p": {"electrons_per_atom": 3.6, "centre_eV": -3.21, "lower_mark_eV": -6.1, "upper_mark_eV": -2.0}}, "shares_within_0.3_eV_of_the_valence_band_top_percent": {"Cu 3d": 70, "N 2p": 15, "C 2p": 3, "B 2p": 1, "the rest": 12}, "shares_within_0.3_eV_of_the_conduction_band_bottom_percent": {"Cu 3d": 66, "N 2p": 15, "C 2p": 1, "B 2p": 1, "the rest": 17}, "shares_of_the_highest_filled_state_percent": {"Cu 3d": 68, "N 2p": 16, "C 2p": 3, "B 2p": 1, "the rest": 12}, "shares_of_the_lowest_empty_state_percent": {"Cu 3d": 66, "N 2p": 15, "C 2p": 1, "B 2p": 1, "the rest": 17}, "other_spins_edge_below_the_valence_band_top_eV": 0.69, "other_spins_edge_above_the_conduction_band_bottom_eV": 2.67, "top_and_bottom_have_opposite_spins": false}, "structure": {"cell": {"a": 13.084, "b": 7.255, "c": 5.898, "beta": 93.91}, "sites": [["Cu", "2a", 0, 0, 0], ["B", "4i", 0.3321, 0, 0.6398], ["C", "4i", 0.2168, 0, 0.7047], ["C", "4i", 0.3364, 0, 0.3727], ["C", "8j", 0.1119, 0.3225, 0.2558], ["N", "4i", 0.1324, 0, 0.7486], ["N", "4i", 0.3382, 0, 0.1776], ["N", "8j", 0.0717, 0.1939, 0.1799]], "relaxed_in": "r²SCAN+rVV10", "starting_structure": "a calculated one from the Materials Project"}, "ground_state": {"method": "r²SCAN+rVV10", "program": "our DFT code", "energy_above_hull_meV_per_atom": 633, "magnetic_order": "ferromagnetic", "kind_of_order_is_decided_in_this_method": false}, "notes_on_the_results": {"notes": ["The remaining notes are on the crystal's structure and ground state.", "The magnetic order is undecided, since the lowest states are too close to rank with confidence."]}, "run_times": {"this_property": ["Our DFT code, r²SCAN+rVV10 single point with density of states (19 atoms, 80 k-points, 810-point k-mesh for the density of states, spin-polarised): 70 s on 16 vCPUs (AMD EPYC)."]}}